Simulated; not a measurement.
{"formula": "AgSO3F", "space_group": "P2_1", "property": "relaxed structure and formation energy", "method": {"name": "r²SCAN", "program": "dft", "known_error": "On oxides and halides in our tests, it missed measured formation enthalpies by 0.07 eV per atom and volumes by 1% on average. Its competing phases and elements may have used any of our builds. Put on one zero, their energies agreed within 0.13 meV per atom in nine of ten, but about one magnetic run in fifty ended in another state."}, "notes": ["The hull is built from a list of measured and predicted phases of these elements, in the same method. Most of those were relaxed by a learned potential and then loosely by DFT, which in a few left the potential's cell as it was.", "In our tests the cohesive energies of 22 transition metals missed by 0.4 eV per atom on average, and a compound carries its elements' errors in proportion.", "A label such as Ag1 counts that element's sites, in the structure's order.", "The formation energy is relative to fcc Ag, orthorhombic S₈, O₂ molecules and F₂ molecules.", "Our list of phases has no other structure of this formula, so none was compared.", "r²SCAN puts Cu's and Ag's filled d levels too high, so such a compound's gap is typically 0.8 to 1.5 eV too narrow, and can close."], "values": {"formation_energy_eV_per_atom": -1.293, "energy_above_hull_meV_per_atom": 0, "cohesive_energy_eV_per_atom": 3.83, "band_gap_eV": 2.94, "gap_is_direct": false, "least_direct_gap_eV": 3.08, "density_g_per_cm3": 4.11, "volume_Å3_per_atom": 13.93, "magnetic_order": "none", "dimensions_of_bonding": 3, "is_polar": true, "nearest_neighbours_Å": {"S–O": 1.44, "S–F": 1.58, "Ag–O": 2.4}, "neighbours": {"Ag1": "5 O at 2.40 to 2.50 Å and 1 F at 2.74 Å", "Ag2": "6 O at 2.46 to 2.63 Å", "S1 and S2": "3 O at 1.44 to 1.46 Å and 1 F at 1.58 to 1.60 Å", "O1, O2, O3, O5 and O6": "1 S at 1.45 to 1.46 Å and 2 Ag at 2.40 to 2.63 Å", "O4": "1 S at 1.44 Å and 1 Ag at 2.46 Å (S–O–Ag 152°)", "F1": "1 S at 1.58 Å", "F2": "1 S at 1.60 Å and 1 Ag at 2.74 Å (S–F–Ag 146°)"}, "shortest_distances_of_other_pairs_Å": {"Ag–Ag": 3.72}, "lowest_mixture_of_other_formulas": [{"formula": "Ag2SO4", "space_group": "Fddd", "share_of_atoms": 0.583, "formation_energy_eV_per_atom": -0.986, "structure_is_from": "the Materials Project"}, {"formula": "SO2F2", "space_group": "P4_12_12", "share_of_atoms": 0.417, "formation_energy_eV_per_atom": -1.636, "structure_is_from": "the Materials Project"}], "energy_above_that_mixture_meV_per_atom": -36}, "structure": {"cell": {"a": 5.402, "b": 8.205, "c": 7.57, "beta": 94.94}, "sites": [["Ag", "2a", 0.2074, 0, 0.1942], ["Ag", "2a", 0.2076, 0.5253, 0.2227], ["S", "2a", 0.2742, 0.2844, 0.6511], ["S", "2a", 0.3231, 0.7619, 0.8228], ["O", "2a", 0.0593, 0.2676, 0.7523], ["O", "2a", 0.2156, 0.6151, 0.8896], ["O", "2a", 0.2201, 0.9144, 0.8791], ["O", "2a", 0.2632, 0.4164, 0.5261], ["O", "2a", 0.4067, 0.2599, 0.1705], ["O", "2a", 0.488, 0.7646, 0.2457], ["F", "2a", 0.2396, 0.7582, 0.6177], ["F", "2a", 0.2587, 0.1233, 0.5315]], "relaxed_in": "r²SCAN", "before_relaxation": {"source": "a calculated one from the Materials Project", "space_group": "P2_1", "cell": {"a": 5.487, "b": 8.329, "c": 7.826, "beta": 94.35}, "sites": [["Ag", "2a", 0.21, 0, 0.2042], ["Ag", "2a", 0.2107, 0.5266, 0.2119], ["S", "2a", 0.2722, 0.2811, 0.6519], ["S", "2a", 0.3171, 0.7647, 0.8246], ["O", "2a", 0.0587, 0.263, 0.7516], ["O", "2a", 0.2113, 0.6166, 0.8851], ["O", "2a", 0.2136, 0.9134, 0.8858], ["O", "2a", 0.2598, 0.4107, 0.5292], ["O", "2a", 0.4151, 0.2637, 0.1715], ["O", "2a", 0.4927, 0.7627, 0.2479], ["F", "2a", 0.2341, 0.7658, 0.6232], ["F", "2a", 0.26, 0.1184, 0.5352]]}}, "notes_on_the_results": {"notes": ["DFT reaches this structure both by itself and after a learned potential has taken the relaxation's first steps. No distortion of lower symmetry was looked for, except any that an order of spins or orbitals brings, so the crystal may be unstable against one.", "Through its 5 O and 1 F, Ag1 shares edges with 2 Ag, and corners with 1 Ag (Ag–O–Ag 124°) and 6 S. Through its 6 O, Ag2 shares edges with 2 Ag, and corners with 1 Ag (Ag–O–Ag 124°) and 6 S. Through its 3 O and 1 F, each S shares corners with 6 Ag.", "No moments survive from a start with parallel spins.", "The band gap is indirect, from a point near k = (0.4, 0, 0.25) to Γ. The least direct gap lies at Γ. Here k is in the reciprocal axes of the conventional cell."]}, "run_times": {"relaxation_and_ground_state": ["The learned potential PET-MAD, first guess at the structure, which DFT may not use (24 atoms): 14 s on 4 vCPUs (Intel Xeon).", "r²SCAN single point, 3 runs (24 atoms): from 36 s to 93 s (both of those: 36 k-points, spin-polarised) on 4 vCPUs (Intel Xeon), summing to 3.3 min.", "r²SCAN relaxation, 2 runs (24 atoms): 34 s (20 k-points, 6 steps) and 44 s (36 k-points, 8 steps) on 4 vCPUs.", "r²SCAN single point with band energies, 2 runs (24 atoms, 36 k-points): 20 s (bands at 16 k-points) and 43 s (bands at 95 k-points) on 4 vCPUs (AMD EPYC 9R45).", "Together these used 24 vCPU-minutes."]}}